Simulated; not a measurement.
{"formula": "NpSnBr6", "space_group": "P-31c", "property": "Bader charges", "method": {"name": "r²SCAN+U (U = 1 eV on Np), with Bader's analysis of the density", "program": "our DFT code", "known_error": "In our tests on over 100 crystals, our DFT code's and VASP's mean charges of an element differed by 0.01 e in the median, and by about 0.3 e at most, in perchlorates, where our DFT code's match a calculation with all the electrons."}, "notes": ["A Bader charge is not an oxidation state: in a salt it's usually smaller, and in an alloy it also counts how the atoms share the space.", "Our own script averages the atoms' charges, and gives any maximum of the density on a bond between two like atoms of a non-metal or metalloid to those atoms.", "The values leave out spin–orbit coupling.", "The remaining notes are on the crystal's structure and ground state.", "The ground state's moments on neptunium are the spins alone, without the orbital moments that spin–orbit coupling brings. The real moments on neptunium, and their order, may be quite different, or they may vanish.", "r²SCAN+U can choose the wrong magnetic order, or give one to a crystal that really has none."], "caution": "The crystal's structure or ground state is in some doubt; see the notes after the results.", "structure": {"cell": {"a": 7.048, "c": 13.082}, "sites": [["Np", "2c", "1/3", "2/3", 0.25], ["Sn", "2b", 0, 0, 0], ["Br", "12i", 0.004, 0.3496, 0.1285]], "relaxed_in": "r²SCAN+U (U = 1 eV on Np)", "starting_structure": "a calculated one, made by putting other elements into a structure from the Materials Project or the Crystallography Open Database and relaxing it with the learned potential PET-OMat"}, "values": {"mean_charges_e": {"Np": 2.17, "Sn": 1.26, "Br": -0.57}, "mean_basin_volumes_Å3": {"Np": 19.8, "Sn": 23.6, "Br": 39.2}}, "ground_state": {"method": "r²SCAN+U", "program": "our DFT code", "energy_above_hull_meV_per_atom": 76, "magnetic_order": "ferromagnetic", "kind_of_order_is_decided_in_this_method": false}, "notes_on_the_results": {"notes": ["The remaining notes are on the crystal's structure and ground state.", "The magnetic order is undecided, since the lowest states are too close to rank with confidence. The spins lie 7.0 Å or more apart and hardly couple, so they would be paramagnetic at all but the lowest temperatures.", "The gap depends on the order: in r²SCAN+U and on the same k-points, another state, with opposed spins and no net moment, has a gap that is 0.13 eV wider."]}, "run_times": {"this_property": ["Our DFT code, r²SCAN+U single point with Bader charges (16 atoms, 108 k-points, spin-polarised): 74 s on 16 vCPUs (Intel Xeon)."]}}